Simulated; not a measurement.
{"formula": "KNaNdNbO5", "space_group": "P4/nmm", "property": "Bader charges", "method": {"name": "r²SCAN, with Bader's analysis of the density", "program": "our DFT code", "known_error": "In our tests on ten compounds of lanthanides with 4f in the core, our DFT code's charge on the lanthanide was 0.03 to 0.08 e higher than VASP's, and no other element's differed by more."}, "notes": ["Sites are numbered by element in the order of the structure's list, and are given only where an element's atoms differ by 0.05 e or more.", "A Bader charge is not an oxidation state: in a salt it's usually smaller, and in an alloy it also counts how the atoms share the space.", "Our own script averages the atoms' charges, and gives any maximum of the density on a bond between two like atoms of a non-metal or metalloid to those atoms.", "The remaining notes are on the crystal's structure and ground state.", "Nd is calculated as trivalent, with its 4f electrons held in the core, so their moment and levels are left out. Its PAW file is pslibrary's, regenerated with an added f projector that was set by agreement with VASP.", "The gap in r²SCAN is usually too narrow, but the 4f levels that are left out, above all Pr's and Tb's, can really lie inside a wide gap, and make the real one narrower still."], "values": {"mean_charges_e": {"K": 0.85, "Na": 0.87, "Nd": 2.24, "Nb": 2.7, "O": -1.33}, "charges_of_unlike_sites_e": {"O1": -1.27, "O2": -1.35}, "mean_basin_volumes_Å3": {"K": 20.1, "Na": 8.1, "Nd": 16.1, "Nb": 10.3, "O": 16.2}}, "structure": {"origin_choice": 2, "cell": {"a": 5.736, "c": 8.247}, "sites": [["K", "2a", 0.75, 0.25, 0], ["Na", "2c", 0.25, 0.25, 0.2413], ["Nd", "2b", 0.75, 0.25, 0.5], ["Nb", "2c", 0.25, 0.25, 0.7439], ["O", "2c", 0.25, 0.25, 0.9667], ["O", "8j", 0.0199, 0.0199, 0.6725]], "relaxed_in": "r²SCAN", "starting_structure": "a calculated one from the Materials Project"}, "ground_state": {"method": "r²SCAN", "program": "our DFT code", "energy_above_hull_meV_per_atom": 0, "magnetic_order_without_4f_moments": "none"}, "run_times": {"this_property": ["Our DFT code, r²SCAN single point with Bader charges (18 atoms, 150 k-points): 19 s on 4 vCPUs (AMD EPYC)."]}}